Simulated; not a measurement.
{"series": "Monolayers of NbOI₂'s type, with Ta, Cl and X (Cl above, X below)", "what_changes": "the element X", "about": "These values are gathered from the members' own records, and the series may have further members that aren't given here. A pair of members is compared in the methods that have both. The methods disagree on it if two put it in opposite orders, each by more than any stated margin, and it's otherwise too close to tell if one is within that margin. Signs are counted likewise. A percentage is null where the mean size is within the margin. Agreement between methods doesn't show that they're right.", "quantities": [{"quantity": "the size of the polarisation along x, in pC/m", "methods_and_checks": ["Plane-wave PAW DFT in VASP, for free-standing layers with static nuclei, each in its method's own structure. Any values in HSE06 or the RPA are instead single points on the r²SCAN+rVV10 structures. Each layer's type of structure is assumed, and it may never have been made in that form. The layer has metal–oxygen chains along x, which halogens bridge along y, in a rectangular cell of 8 atoms. Its polar shift is the metals' along x, from midway between their oxygens. The pairing is the difference between the long and short metal–metal distances along y. The barrier is the top of the path over the polar form, with that form's lattice held. Polarisations, energies and gaps weren't checked against measurements. r²SCAN+rVV10's polar displacements are 21% off those measured in bulk crystals."], "members": [{"member": "TaOClBr (Cl above, Br below)", "r²SCAN+rVV10": 0.0, "r²SCAN": 0.0, "PBEsol": 0.0, "LDA": 0.0}, {"member": "TaOClI (Cl above, I below)", "r²SCAN+rVV10": 0.0, "r²SCAN": 0.0, "PBEsol": 0.0, "LDA": 0.0}], "agreement": {"margin": 2.0, "all methods": {"on_each_member's_sign": {"agree": 0, "disagree": 0, "too_close_to_tell": 2}, "on_each_pair's_order": {"agree": 0, "disagree": 0, "too_close_to_tell": 1}}, "r²SCAN against r²SCAN+rVV10": {"on_each_member's_sign": {"agree": 0, "disagree": 0, "too_close_to_tell": 2}, "on_each_pair's_order": {"agree": 0, "disagree": 0, "too_close_to_tell": 1}, "mean_difference": 0.0, "mean_absolute_difference_as_percent_of_the_mean_size": null, "mean_absolute_difference_in_changes_between_members_as_percent_of_their_mean_size": null}, "PBEsol against r²SCAN+rVV10": {"on_each_member's_sign": {"agree": 0, "disagree": 0, "too_close_to_tell": 2}, "on_each_pair's_order": {"agree": 0, "disagree": 0, "too_close_to_tell": 1}, "mean_difference": 0.0, "mean_absolute_difference_as_percent_of_the_mean_size": null, "mean_absolute_difference_in_changes_between_members_as_percent_of_their_mean_size": null}, "LDA against r²SCAN+rVV10": {"on_each_member's_sign": {"agree": 0, "disagree": 0, "too_close_to_tell": 2}, "on_each_pair's_order": {"agree": 0, "disagree": 0, "too_close_to_tell": 1}, "mean_difference": 0.0, "mean_absolute_difference_as_percent_of_the_mean_size": null, "mean_absolute_difference_in_changes_between_members_as_percent_of_their_mean_size": null}}}, {"quantity": "the energy with no polar shift over the polar form's, on that form's lattice, in meV per cell", "methods_and_checks": ["Plane-wave PAW DFT in VASP, for free-standing layers with static nuclei, each in its method's own structure. Any values in HSE06 or the RPA are instead single points on the r²SCAN+rVV10 structures. Each layer's type of structure is assumed, and it may never have been made in that form. The layer has metal–oxygen chains along x, which halogens bridge along y, in a rectangular cell of 8 atoms. Its polar shift is the metals' along x, from midway between their oxygens. The pairing is the difference between the long and short metal–metal distances along y. The barrier is the top of the path over the polar form, with that form's lattice held. Polarisations, energies and gaps weren't checked against measurements. r²SCAN+rVV10's polar displacements are 21% off those measured in bulk crystals."], "members": [{"member": "TaOClBr (Cl above, Br below)", "r²SCAN+rVV10": 0.0, "r²SCAN": 0.02, "PBEsol": 0.01, "LDA": 0.01}, {"member": "TaOClI (Cl above, I below)", "r²SCAN+rVV10": 0.0, "r²SCAN": -0.02, "PBEsol": 0.0, "LDA": 0.0}], "agreement": {"margin": 0.5, "all methods": {"on_each_member's_sign": {"agree": 0, "disagree": 0, "too_close_to_tell": 2}, "on_each_pair's_order": {"agree": 0, "disagree": 0, "too_close_to_tell": 1}}, "r²SCAN against r²SCAN+rVV10": {"on_each_member's_sign": {"agree": 0, "disagree": 0, "too_close_to_tell": 2}, "on_each_pair's_order": {"agree": 0, "disagree": 0, "too_close_to_tell": 1}, "mean_difference": 0.0, "mean_absolute_difference_as_percent_of_the_mean_size": null, "mean_absolute_difference_in_changes_between_members_as_percent_of_their_mean_size": null}, "PBEsol against r²SCAN+rVV10": {"on_each_member's_sign": {"agree": 0, "disagree": 0, "too_close_to_tell": 2}, "on_each_pair's_order": {"agree": 0, "disagree": 0, "too_close_to_tell": 1}, "mean_difference": 0.005, "mean_absolute_difference_as_percent_of_the_mean_size": null, "mean_absolute_difference_in_changes_between_members_as_percent_of_their_mean_size": null}, "LDA against r²SCAN+rVV10": {"on_each_member's_sign": {"agree": 0, "disagree": 0, "too_close_to_tell": 2}, "on_each_pair's_order": {"agree": 0, "disagree": 0, "too_close_to_tell": 1}, "mean_difference": 0.005, "mean_absolute_difference_as_percent_of_the_mean_size": null, "mean_absolute_difference_in_changes_between_members_as_percent_of_their_mean_size": null}}}, {"quantity": "the polar shift along x, in Å", "methods_and_checks": ["Plane-wave PAW DFT in VASP, for free-standing layers with static nuclei, each in its method's own structure. Any values in HSE06 or the RPA are instead single points on the r²SCAN+rVV10 structures. Each layer's type of structure is assumed, and it may never have been made in that form. The layer has metal–oxygen chains along x, which halogens bridge along y, in a rectangular cell of 8 atoms. Its polar shift is the metals' along x, from midway between their oxygens. The pairing is the difference between the long and short metal–metal distances along y. The barrier is the top of the path over the polar form, with that form's lattice held. Polarisations, energies and gaps weren't checked against measurements. r²SCAN+rVV10's polar displacements are 21% off those measured in bulk crystals."], "members": [{"member": "TaOClBr (Cl above, Br below)", "r²SCAN+rVV10": 0.0, "r²SCAN": 0.0, "PBEsol": 0.0, "LDA": 0.0}, {"member": "TaOClI (Cl above, I below)", "r²SCAN+rVV10": 0.0, "r²SCAN": 0.0, "PBEsol": 0.0, "LDA": 0.0}], "agreement": {"margin": 0.01, "all methods": {"on_each_member's_sign": {"agree": 0, "disagree": 0, "too_close_to_tell": 2}, "on_each_pair's_order": {"agree": 0, "disagree": 0, "too_close_to_tell": 1}}, "r²SCAN against r²SCAN+rVV10": {"on_each_member's_sign": {"agree": 0, "disagree": 0, "too_close_to_tell": 2}, "on_each_pair's_order": {"agree": 0, "disagree": 0, "too_close_to_tell": 1}, "mean_difference": 0.0, "mean_absolute_difference_as_percent_of_the_mean_size": null, "mean_absolute_difference_in_changes_between_members_as_percent_of_their_mean_size": null}, "PBEsol against r²SCAN+rVV10": {"on_each_member's_sign": {"agree": 0, "disagree": 0, "too_close_to_tell": 2}, "on_each_pair's_order": {"agree": 0, "disagree": 0, "too_close_to_tell": 1}, "mean_difference": 0.0, "mean_absolute_difference_as_percent_of_the_mean_size": null, "mean_absolute_difference_in_changes_between_members_as_percent_of_their_mean_size": null}, "LDA against r²SCAN+rVV10": {"on_each_member's_sign": {"agree": 0, "disagree": 0, "too_close_to_tell": 2}, "on_each_pair's_order": {"agree": 0, "disagree": 0, "too_close_to_tell": 1}, "mean_difference": 0.0, "mean_absolute_difference_as_percent_of_the_mean_size": null, "mean_absolute_difference_in_changes_between_members_as_percent_of_their_mean_size": null}}}, {"quantity": "the gap, in eV", "methods_and_checks": ["Plane-wave PAW DFT in VASP, for free-standing layers with static nuclei, each in its method's own structure. Any values in HSE06 or the RPA are instead single points on the r²SCAN+rVV10 structures. Each layer's type of structure is assumed, and it may never have been made in that form. The layer has metal–oxygen chains along x, which halogens bridge along y, in a rectangular cell of 8 atoms. Its polar shift is the metals' along x, from midway between their oxygens. The pairing is the difference between the long and short metal–metal distances along y. The barrier is the top of the path over the polar form, with that form's lattice held. Polarisations, energies and gaps weren't checked against measurements. r²SCAN+rVV10's polar displacements are 21% off those measured in bulk crystals."], "members": [{"member": "TaOClBr (Cl above, Br below)", "r²SCAN+rVV10": 1.196, "r²SCAN": 1.175, "PBEsol": 0.843, "PBEsol with spin–orbit coupling": 0.812, "LDA": 0.806, "HSE06": 1.875}, {"member": "TaOClI (Cl above, I below)", "r²SCAN+rVV10": 1.149, "r²SCAN": 1.142, "PBEsol": 0.815, "PBEsol with spin–orbit coupling": 0.764, "LDA": 0.783, "HSE06": 1.789}], "agreement": {"margin": 0.02, "all methods": {"on_each_member's_sign": {"agree": 2, "disagree": 0}, "on_each_pair's_order": {"agree": 1, "disagree": 0}}, "r²SCAN against r²SCAN+rVV10": {"on_each_member's_sign": {"agree": 2, "disagree": 0}, "on_each_pair's_order": {"agree": 1, "disagree": 0}, "mean_difference": -0.014, "mean_absolute_difference_as_percent_of_the_mean_size": 1.2, "mean_absolute_difference_in_changes_between_members_as_percent_of_their_mean_size": 29.8}, "PBEsol against r²SCAN+rVV10": {"on_each_member's_sign": {"agree": 2, "disagree": 0}, "on_each_pair's_order": {"agree": 1, "disagree": 0}, "mean_difference": -0.344, "mean_absolute_difference_as_percent_of_the_mean_size": 29.3, "mean_absolute_difference_in_changes_between_members_as_percent_of_their_mean_size": 40.4}, "PBEsol with spin–orbit coupling against r²SCAN+rVV10": {"on_each_member's_sign": {"agree": 2, "disagree": 0}, "on_each_pair's_order": {"agree": 1, "disagree": 0}, "mean_difference": -0.384, "mean_absolute_difference_as_percent_of_the_mean_size": 32.8, "mean_absolute_difference_in_changes_between_members_as_percent_of_their_mean_size": 2.1}, "LDA against r²SCAN+rVV10": {"on_each_member's_sign": {"agree": 2, "disagree": 0}, "on_each_pair's_order": {"agree": 1, "disagree": 0}, "mean_difference": -0.378, "mean_absolute_difference_as_percent_of_the_mean_size": 32.2, "mean_absolute_difference_in_changes_between_members_as_percent_of_their_mean_size": 51.1}, "HSE06 against r²SCAN+rVV10": {"on_each_member's_sign": {"agree": 2, "disagree": 0}, "on_each_pair's_order": {"agree": 1, "disagree": 0}, "mean_difference": 0.659, "mean_absolute_difference_as_percent_of_the_mean_size": 56.2, "mean_absolute_difference_in_changes_between_members_as_percent_of_their_mean_size": 83.0}}}]}